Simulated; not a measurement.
{"formula": "MgPdF4", "space_group": "Cmmm", "property": "band gap", "method": {"name": "HSE06, without phonons or spin–orbit coupling", "program": "dft", "known_error": "In our one test on a magnet of a 4d or 5d metal HSE06's gap was about 2 eV wider than the measured one, and in 44 magnetic insulators of 3d metals it missed by 0.7 eV on average."}, "notes": ["Whether the gap is direct is judged in the zone of the magnetic cell, which is twice as large as the crystal's primitive cell and folds its bands.", "Excitations within a partly filled d shell can absorb light far below this gap.", "The remaining notes are on the crystal's structure and ground state.", "r²SCAN can choose the wrong magnetic order, or give one to a crystal that really has none."], "structure": {"cell": {"a": 6.847, "b": 6.899, "c": 3.179}, "sites": [["Mg", "2a", 0, 0, 0], ["Pd", "2c", 0.5, 0, 0.5], ["F", "4h", 0.1827, 0, 0.5], ["F", "4i", 0, 0.2855, 0]], "relaxed_in": "r²SCAN", "starting_structure": "a calculated one from the Alexandria database"}, "values": {"band_gap_eV": 3.96, "gap_type": "indirect", "least_direct_gap_eV": 4.01}, "ground_state": {"method": "r²SCAN", "program": "dft", "energy_above_hull_meV_per_atom": 34, "band_gap_eV": 2.18, "magnetic_order": "antiferromagnetic"}, "run_times": {"this_property": ["HSE06 single point with band energies (12 atoms, 70 k-points, bands at 8 k-points, spin-polarised): 38 s on 16 vCPUs (AMD EPYC)."]}}